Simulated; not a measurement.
{"formula": "Ac2CdCl8", "space_group": "C2/m", "property": "refractive index and optical absorption", "method": {"name": "r²SCAN+rVV10 by independent particles, moved to HSE06's gap, without excitons, local fields, phonons or spin–orbit coupling", "program": "dft", "known_error": "In our tests on 54 crystals with direct gaps over 1.2 eV, it missed the refractive index measured below the gap by 3% on average, while Abbe numbers were about a quarter too high, and absorption near the edge was often only half the measured."}, "notes": ["Local fields would lower the index and the absorption most for light polarised perpendicular to its layers. In our tests on four layered semiconductors, that index less the one within the layers was 0.2 to 0.6 too high, so a large birefringence may be half the real one, and a small one many times too small or of the wrong sign.", "The onsets rest on HSE06's gap, which is too narrow in such halides, and leave out excitons, which lower a real edge and so take back part of that error. In our tests on five, that gap lay from 1.5 eV under the measured edge of absorption to 0.3 above it.", "The remaining notes are on the crystal's structure and ground state.", "The gap of a halide in r²SCAN+rVV10 is typically 25 to 35% too narrow, by our tests."], "values": {"refractive_index_at_long_wavelengths": 1.83, "electronic_permittivity": 3.36, "refractive_index_at_589_nm": 1.86, "refractive_index_at_589_nm_by_polarisation": {"at 31° from c": 1.82, "at 32° from a": 1.87, "along b": 1.91}, "birefringence_at_long_wavelengths": 0.082, "birefringence_at_589_nm": 0.088, "abbe_number": 40, "onset_of_direct_absorption_at_1_per_μm_eV": 5.19, "onset_above_band_gap_eV": 0.1, "onset_of_direct_absorption_at_10_per_μm_eV": 6.07, "direct_absorption_at_589_nm_per_μm": 0, "efficiency_of_an_ideal_solar_cell_0.5_μm_thick_by_direct_absorption_percent": 0.0}, "structure": {"cell": {"a": 19.842, "b": 4.244, "c": 7.293, "beta": 91.07}, "sites": [["Cd", "2a", 0, 0, 0], ["Ac", "4i", 0.3428, 0, 0.6811], ["Cl", "4i", 0.101, 0, 0.5292], ["Cl", "4i", 0.1322, 0, 0.0236], ["Cl", "4i", 0.2661, 0, 0.3092], ["Cl", "4i", 0.4915, 0, 0.7726]], "relaxed_in": "r²SCAN+rVV10", "starting_structure": "a calculated one from the Alexandria database"}, "ground_state": {"method": "r²SCAN+rVV10", "program": "dft", "energy_above_hull_meV_per_atom": 78, "magnetic_order": "none"}, "notes_on_the_results": {"notes": ["Every transition is moved up by 0.83 eV, which makes the least direct gap 5.16 eV, as in HSE06. The band gap in HSE06 is 5.09 eV, and without phonons nothing is absorbed between the two.", "The transition across r²SCAN+rVV10's least direct gap, at Γ, is allowed: its Kane energy 2|p|²/m is 1.21 eV, as a mean over polarisations.", "Some polarisation reaches 1 per μm at 5.16 eV, and at 5.56 eV all of them do, a spread of 0.41 eV. The first polarisation lies at 28° from c and the last along b, 90° apart.", "Up to 12 eV, the mean ε₂, smoothed by 0.1 eV, has a peak of 6.2 at 9.3 eV."]}, "run_times": {"this_property": ["HSE06 single point with band energies (11 atoms, 25 k-points, bands at 6 k-points): 30 s on 16 vCPUs (Intel Xeon).", "r²SCAN+rVV10 single point with independent-particle optics, 2 runs (11 atoms, 60 k-points): 51 s (1 k-point for the optics, 52 empty bands) and 10 min (79 empty bands, k·p interpolation between the k-points) on 4 vCPUs (Intel Xeon).", "Together these used 53 vCPU-minutes."]}}